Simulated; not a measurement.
{"formula": "CsBiCl14", "space_group": "P1", "property": "orbital make-up of the electronic states", "method": {"name": "r²SCAN+rVV10, with Löwdin's projections of the states", "program": "our DFT code", "known_error": "In our tests on 61 crystals, our DFT code and VASP agreed within 0.05 eV on a centre and 1 point on a share nine times in ten, but another choice of orbitals often changes a share by 10 to 60% of itself, and typically moves a centre by 0.1 eV, or by 0.3 for an early metal's d and 0.7 for a metal's p."}, "notes": ["Our DFT code projects the states on free atoms' orbitals, made orthogonal by Löwdin's method, and our own script averages over energy, so counts and shares are approximate.", "A shell's centre is the mean energy of the middle 80% of its filled states, over all its element's atoms, and its marks are the means around their 10% and 90% points. Its count includes its share of the bonds, so a formally empty shell has one too.", "Energies are from the valence-band top, and states are counted down to −17 eV. A shell may have gaps between its marks, so its centre is a mean and needn't be a level. Weight in a distant band can pull a mark far out, and the centre too.", "The shares of the highest filled and the lowest empty state are means over any states that are degenerate with them. Those within 0.3 eV can differ, since a flatter band nearby can outweigh that state.", "The rest of the states lies in shells that aren't named, such as most elements' outer s, or in no orbital, as between the atoms. Most metals' empty p shells aren't projected on, so their neighbours' counts and shares take in part of that weight.", "The empty d shell of Cs isn't projected on, so the other atoms' shares take in part of that weight.", "These states are calculated without spin–orbit coupling, which would split Bi 6p and Cs 5p.", "The remaining notes are on the crystal's structure and ground state.", "DFT overbinds the Cl₃⁻ ion. In our test of the free ion, Cl⁻ and Cl₂ bind by 1.07 eV in CCSD(T), but by 1.50 in r²SCAN and 1.29 in HSE06. So a crystal that holds it can seem more stable than it is, by about that difference for each ion. In our tests on three salts of Br₃⁻ and I₃⁻, which are measured from the solid halogens, r²SCAN and HSE06 differed by under 0.1 eV, against 0.6 to 0.7 for those of F₃⁻.", "The gap of a halide in r²SCAN+rVV10 is typically 25 to 35% too narrow, by our tests."], "caution": "The crystal's structure or ground state is in some doubt; see the notes after the results.", "structure": {"cell": {"a": 7.248, "b": 8.38, "c": 9.547, "alpha": 108.14, "beta": 100.82, "gamma": 94.61}, "sites": [["Cs", "1a", 0, 0, 0], ["Bi", "1a", 0.4826, 0.3826, 0.8217], ["Cl", "1a", -0.0491, 0.4447, 0.1742], ["Cl", "1a", 0.0682, 0.3465, 0.3385], ["Cl", "1a", 0.1108, 0.3041, 0.6756], ["Cl", "1a", 0.1888, 0.7797, 0.2931], ["Cl", "1a", 0.3297, 0.0178, 0.3555], ["Cl", "1a", 0.351, 0.7184, 0.9745], ["Cl", "1a", 0.4039, 0.3448, 0.0516], ["Cl", "1a", 0.4602, 0.8847, 0.875], ["Cl", "1a", 0.4904, 0.3966, 0.4687], ["Cl", "1a", 0.6033, 0.0907, 0.7545], ["Cl", "1a", 0.7561, 0.3577, 0.5635], ["Cl", "1a", 0.8135, 0.5803, -0.0338], ["Cl", "1a", 0.9552, 0.7183, 0.615], ["Cl", "1a", 1.0317, -0.033, 0.6339]], "relaxed_in": "r²SCAN+rVV10", "starting_structure": "a calculated one from the Alexandria database"}, "values": {"filled_shells": {"Cs 5p": {"electrons_per_atom": 6.0, "centre_eV": -6.51, "lower_mark_eV": -6.6, "upper_mark_eV": -6.1}, "Bi 6s": {"electrons_per_atom": 1.9, "centre_eV": -9.05, "lower_mark_eV": -13.6, "upper_mark_eV": -2.2}, "Bi 6p": {"electrons_per_atom": 1.8, "centre_eV": null, "lower_mark_eV": null, "upper_mark_eV": -1.9}, "Cl 3p": {"electrons_per_atom": 5.1, "centre_eV": -2.1, "lower_mark_eV": -5.0, "upper_mark_eV": -0.3}}, "shares_within_0.3_eV_of_the_valence_band_top_percent": {"Cl 3p": 97, "Bi 6s": 2, "the rest": 1}, "shares_within_0.3_eV_of_the_conduction_band_bottom_percent": {"Cl 3p": 89, "Bi 6p": 3, "the rest": 8}, "shares_of_the_highest_filled_state_percent": {"Cl 3p": 95, "Bi 6s": 3, "Bi 6p": 1, "the rest": 1}, "shares_of_the_lowest_empty_state_percent": {"Cl 3p": 88, "Bi 6p": 4, "the rest": 8}}, "ground_state": {"method": "r²SCAN+rVV10", "program": "our DFT code", "energy_above_hull_meV_per_atom": 69, "magnetic_order": "none"}, "notes_on_the_results": {"notes": ["Part of Bi 6p lies far down, among the s bands, which pull its lower mark down to −13.9 eV, and can pull its centre too, which comes out at −4.25 eV, so neither is given as a value.", "The highest energy at which Cs 5p holds most of the states is −6.39 eV, and the next band begins 0.65 eV above that.", "The remaining notes are on the crystal's structure and ground state.", "The crystal's relaxation moved far from the starting structure."]}, "run_times": {"this_property": ["Our DFT code, r²SCAN+rVV10 single point with density of states (16 atoms, 48 k-points, 392-point k-mesh for the density of states): 1.7 min on 16 vCPUs (AMD EPYC)."]}}